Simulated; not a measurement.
{"film": "amorphous In–Ga–Zn oxide (In:Ga:Zn = 3:1:1)", "defect": "an oxygen vacancy", "method": "Plane-wave PAW DFT in VASP 6.6.1, with the potentials In_d, Ga_d_GW, Zn, O and H, at 450 eV, in a periodic amorphous cell of about 72 metal atoms, made self-consistent at the one k-point (¼, ¼, ¼). Each run begins with a rough one in PBEsol, which in a charged cell gives a BRMIX warning, as it starts from neutral atoms. Every run is a single point at a structure that r²SCAN relaxed in our DFT code, in a cell that a learned potential had quenched. A defect's structure is a minimum from a search about one site. It needn't be the lowest there, nor its charge the stable one. The cell has one defect for about 100 O, and a uniform background cancels any charge. Its O are matched to the perfect film's by the least movement, which also names any vacant site, and a distance from the defect is from the nearest of that site and its H. r²SCAN and LAK are meta-GGAs, and HSE06 is a screened hybrid. A shift is a core electron's binding energy, as XPS sees it, less its element's mean in the perfect cell. An initial-state shift has no hole, and is that of the depth of r²SCAN's 1s level, for the metals too. A shift with the hole comes from the cost in total energy of taking an electron from one atom's O 1s, In 3d, Ga 2p or Zn 2p shell and out of the cell, while the valence electrons relax, without spin, and the atoms and the other core electrons are held. That cost less the 1s level's depth is set against its mean over eight O, or two atoms of that metal, drawn at random from the perfect cell, and the difference is added to the initial-state shift. A defect's cell is aligned with the perfect one on the levels of the half of the atoms that lie furthest from the defect. The atoms described are any hydroxyl's O, the nearest metal to any H on metal and, where electrons are trapped, the nearby metal or pair of metals whose spheres gain most s electrons in r²SCAN. Beside an H, those must also match the metals that hold the electrons in our DFT code. If that leaves no O or no metal, the most changed one is added, which is that within 4 Å whose 1s level the defect moves most, up or down. In, Ga and Zn count as bonded to O within 2.65, 2.35 and 2.5 Å, and to H within 2.45, 2.2 and 2.25, and H to O within 1.3.", "film's_making": "The film is modelled by 8 cubic, periodic and stoichiometric cells of 168 atoms, with no surface and no hydrogen of their own. A learned potential cooled each from a melt, at 10 K/ps from 1,900 to 700 K, at no pressure. r²SCAN relaxed the cells to zero pressure, though a cube keeps a shear stress of about 1 GPa, and aged them: it put a vacancy (neutral, and +2) or a proton at each O, or a hydride beside each metal atom, relaxed, undid that and relaxed again, and kept any form that was over 0.04 eV lower with no O–O or metal–metal bond. A wider search can still find lower ones. A sputtered or ALD film isn't made so, and its structure may differ.", "known_errors": "An initial-state shift can have the wrong sign beside a defect: in our first 450 or so defects, r²SCAN's hole added 0.4 to 1.0 eV at a hydroxyl, and took 0.3 to 1.0 eV from a metal with trapped electrons, 0.2 ± 0.1 from a hydride's metal and 0.1 ± 0.2 from an O beside a vacancy. Beside a charged defect that was alone, with no free carriers, the shifts would be roughly 0.2 eV higher for each positive charge and lower for each negative one, which can be 100% of them, and that isn't added. The few drawn atoms leave the zero of the shifts with a hole unsure by about 0.04 eV, or 8% of a shift of 0.5 eV. In five defects' cells, a cutoff of 600 eV or four k-points moved r²SCAN's shifts by at most 0.01 eV, or 2% of their mean size. Between gases, such shifts were within about 5% of those of PySCF with all electrons, though each metal had only two or three gases. No larger cell was tried, and no second code has repeated a film.", "lab_check": "Against hydroxyls' measured O 1s shifts in eight crystalline hydroxides and oxyhydroxides, r²SCAN's were 14% (0.16 eV) off on average, mostly too small, which passes our bar of 25%. LAK's and HSE06's were 12% off. In amorphous InGaZnO₄, ZnGa₂O₄ and ZnAl₂O₄, seven separations of O 1s from a metal's line, less the same in that metal's own oxide, were 92% (0.23 eV) off in r²SCAN, which misses that bar, though the sources themselves scatter by 0.1 to 0.3 eV. The shifts of metal–metal bonds in GaSe and InSe had the right sign and were 33% too small, but are too few for a test. No shift at a vacancy or a hydride was checked.", "series": "XPS shifts: oxygen vacancies in amorphous In–Ga–Zn oxide (In:Ga:Zn = 3:1:1)", "cell": {"name": "cell 1, site 95", "atoms_with_no_defect": "In42 Ga14 Zn14 O98", "side_Å": 13.01, "film's_density_g/cm³": 6.27}, "charge": "0", "metals_about_the_vacant_site_in_the_perfect_film": "In2Zn", "atoms_within_4_Å_of_the_defect_or_described_below,_by_their_numbers_in_this_cell,_xyz_in_Å": "the vacant site: 0.00 0.00 0.00; In 18: -0.45 0.75 1.44; Zn 69: -0.41 0.77 -1.62; In 3: -0.86 -1.70 -0.19; O 89: -1.57 1.52 -0.14; O 127: 1.30 2.18 0.77; O 114: 1.24 -0.16 -2.36; O 80: 1.34 -2.33 0.03; O 132: -1.52 -0.56 -2.54; O 108: 1.02 -0.04 2.86; O 143: -3.08 -1.17 0.10; In 11: 2.19 -1.56 1.94; O 124: -1.84 -0.55 2.74; Zn 58: 3.06 1.23 0.58; O 142: -0.24 2.70 -2.01; Zn 64: -3.34 0.68 -0.37; In 13: 2.72 -1.44 -1.55; O 116: 3.48 -0.68 0.31; Zn 67: 1.51 3.20 -1.04; O 82: -0.94 2.41 2.64; Zn 60: 0.09 -1.33 -3.46; O 164: -1.56 -3.13 1.42; O 92: 2.92 1.87 -1.51; O 115: -1.21 -3.53 -1.13; Ga 42: -1.97 3.13 -1.31", "about_this_form": ["In r²SCAN this form's highest filled level lies over the conduction edge or within 0.3 eV of it, so in a larger cell the band may take its electrons.", "The film doesn't go back once this defect is undone, so its changes include a lasting rearrangement."], "atoms": [{"line": "O 1s of atom 142", "is": "the most changed O within 4 Å", "neighbours_(and_how_many_O_each_metal_has)": "Ga at 1.91 Å (5 O), Zn at 1.98 Å (4 O), Zn at 2.06 Å (5 O), In at 2.08 Å (6 O)", "from_the_defect_Å": 3.38, "in_the_perfect_film": "Ga at 1.90 Å (5 O), Zn at 1.91 Å (4 O), Zn at 2.12 Å (5 O), In at 2.16 Å (6 O)", "moved_from_there_Å": 0.18, "initial-state_shift_in_r²SCAN_eV": 0.41, "of_which_the_change_from_the_perfect_film_eV": -0.41, "shift_with_the_hole_eV": {"r²SCAN": 0.48, "LAK": 0.45, "HSE06": 0.46}}, {"line": "In 3d of atom 3", "is": "a metal with a share of the trapped electrons", "neighbours": "O at 2.08, 2.26, 2.30 and 2.30 Å; nearest metal Zn at 2.89 Å", "from_the_defect_Å": 1.92, "in_the_perfect_film": "O at 2.02, 2.05, 2.23, 2.24, 2.32 and 2.47 Å; nearest metal Ga at 2.95 Å", "moved_from_there_Å": 0.18, "s_electrons_gained_in_r²SCAN": 0.13, "initial-state_shift_in_r²SCAN_eV": 0.12, "of_which_the_change_from_the_perfect_film_eV": 0.19, "shift_with_the_hole_eV": {"r²SCAN": -0.79, "LAK": -0.82, "HSE06": -0.93}}], "other_atoms_within_4_Å": {"columns": "the atom (and its neighbours), its distance from the defect in Å, its initial-state shift in r²SCAN, and the change in that from the perfect film, in eV", "rows": ["In 18 (5 O, was 6 O) 1.69 -0.10 0.43", "Zn 69 (4 O) 1.84 0.34 0.17", "O 89 (InGaZn2, was In2GaZn) 2.19 -0.46 -0.04", "O 127 (In2Zn2) 2.65 -0.06 0.08", "O 114 (In2Zn2) 2.67 0.42 -0.12", "O 80 (In4) 2.69 0.34 0.14", "O 132 (GaZn2, was InGaZn2) 3.01 -0.30 -0.31", "O 108 (In3Zn) 3.04 0.31 0.18", "O 143 (In2GaZn) 3.29 -0.41 -0.29", "In 11 (5 O) 3.31 0.09 0.13", "O 124 (In3Ga) 3.35 -0.11 0.04", "Zn 58 (5 O) 3.35 -0.05 0.15", "Zn 64 (4 O) 3.43 -0.24 -0.08", "In 13 (6 O, was 5 O) 3.44 0.34 -0.12", "O 116 (In2Zn2, was In2Zn) 3.56 0.10 0.28", "Zn 67 (5 O) 3.69 -0.23 -0.10", "O 82 (In3) 3.70 -0.32 0.21", "Zn 60 (5 O, was 4 O) 3.71 -0.25 -0.10", "O 164 (InGa2Zn) 3.78 0.01 -0.14", "O 92 (InZn3) 3.78 -0.17 -0.02", "O 115 (InGa2) 3.90 -0.59 -0.33", "Ga 42 (5 O) 3.92 -0.10 -0.11"]}, "initial-state_shifts_in_r²SCAN_of_the_cell's_97_O": {"mean_change_from_the_perfect_film_of_the_14_within_4_Å_eV": -0.05, "greatest_eV": {"here": 0.98, "at_the_same_sites_in_the_perfect_film": 0.86}, "number_over_+0.8_eV": {"here": 1, "at_the_same_sites_in_the_perfect_film": 3}}, "mean_seconds_for_one_hole_on_16_vCPUs,_with_the_last_two_starting_from_r²SCAN's_orbitals": {"the start in PBEsol": 358, "r²SCAN": 606, "LAK": 746, "HSE06": 3698}, "run_times": ["r²SCAN ground state, with core levels and field gradients, in VASP, 2 runs (167 to 168 atoms): 467 to 529 s each on 16 vCPUs (Intel Xeon).", "single points with a core hole in r²SCAN, then LAK, then HSE06, in VASP, 2 runs (167 atoms): 4,204 to 6,619 s each on 16 vCPUs (AMD EPYC).", "LAK ground state, with core levels and field gradients, in VASP (167 atoms): 725 s on 16 vCPUs (Intel Xeon).", "HSE06 ground state, with core levels and field gradients, in VASP (167 atoms): 3,418 s on 16 vCPUs (AMD EPYC)."]}